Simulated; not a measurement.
{"formula": "MnPtPaO6", "space_group": "C2/c", "property": "phonon spectrum", "method": {"name": "harmonic phonons by finite displacements in r²SCAN", "program": "The DFT code for the forces and phonopy 4.13 for the interpolation, with our own scripts for the force constants and sums", "known_error": "In our tests of r²SCAN on magnetic insulators, mostly with a U, the highest optical frequency at Γ, without any longitudinal shift, was typically 1% from the measured one and at worst 35% (17 crystals), and the entropy, which lacks the spins' part, up to 22% too low (4)."}, "notes": ["The force constants are from frozen waves at 6 distinct wavevectors, on a superlattice that is at least 10 Å across.", "The LO–TO splitting is from Born charges and ε∞ found by perturbation theory with PBEsol+U, on the crystal as relaxed in PBEsol+U, with a U of 3.9 eV on Mn, so the longitudinal modes and the highest frequency are less sure than the rest.", "The optical frequencies at Γ are without the shift of the longitudinal modes.", "The sums over the modes are given whether or not the crystal survives to each temperature, and leave out anharmonicity, thermal expansion and the spins' part.", "An instability between the calculated wavevectors could be missed, as could a weak one to a uniform strain.", "The Debye temperature is that of a Debye spectrum with the same mean frequency, and can lie far from the usual one, which rests on the sound waves.", "The dispersion's lines are in the reciprocal axes of the conventional cell, and run from Γ up to the wave that doubles the primitive cell. A point with * is interpolated, which is least sure for the lowest branches, and can make a real mode imaginary. At ζ = 0 the longitudinal modes have their shift for that direction.", "Wavevectors q are in the reciprocal axes of the conventional cell. After ≡ comes the shortest equivalent one.", "The vibrations are calculated without spin–orbit coupling, which can shift them with such heavy atoms.", "The remaining notes are on the crystal's structure and ground state.", "Few compounds of Pa have been made, so a missing competing phase is likelier than usual.", "r²SCAN can choose the wrong magnetic order, or give one to a crystal that really has none."], "caution": "The crystal's structure or ground state is in some doubt; see the notes after the results.", "values": {"has_imaginary_modes": false, "highest_frequency_cm-1": 650, "optical_frequencies_at_gamma_cm-1": [76, 78, 87, 95, 131, 152, 164, 170, 172, 175, 177, 196, 205, 247, 268, 273, 275, 278, 280, 282, 301, 308, 316, 322, 346, 347, 372, 403, 439, 443, 452, 459, 460, 474, 495, 501, 505, 509, 515, 518, 534, 545, 550, 553, 572, 575, 591, 596, 629, 637, 637], "highest_longitudinal_frequency_at_gamma_cm-1": 638, "frequencies_at_zone_boundary_cm-1": {"q = (1, 0, 0) ≡ (0, 1, 0)": [40, 65, 82, 86, 96, 112, 112, 129, 129, 132, 150, 158, 176, 179, 210, 212, 244, 248, 262, 268, 270, 278, 288, 297, 306, 325, 329, 344, 358, 381, 433, 439, 445, 453, 462, 463, 472, 479, 492, 494, 515, 522, 543, 552, 552, 558, 560, 571, 580, 597, 615, 623, 627, 648], "q = (0, 0, 1/2)": [46, 46, 55, 55, 77, 77, 105, 105, 166, 166, 170, 170, 177, 177, 220, 220, 237, 237, 276, 276, 285, 285, 296, 296, 311, 311, 338, 338, 361, 361, 424, 424, 443, 443, 447, 447, 487, 487, 510, 510, 524, 524, 530, 530, 552, 552, 572, 572, 587, 587, 630, 630, 637, 637], "q = (1/2, 1/2, 0)": [53, 75, 78, 91, 102, 105, 110, 120, 135, 145, 157, 163, 174, 177, 216, 228, 230, 237, 251, 255, 265, 268, 271, 288, 318, 324, 331, 358, 359, 374, 434, 439, 452, 455, 458, 468, 477, 481, 503, 506, 507, 519, 529, 533, 547, 554, 571, 578, 586, 608, 610, 621, 640, 640], "q = (1, 0, 1/2) ≡ (0, 1, 1/2)": [59, 59, 82, 82, 102, 102, 129, 129, 136, 136, 142, 142, 176, 176, 228, 228, 237, 237, 246, 246, 280, 280, 303, 303, 309, 309, 338, 338, 371, 371, 421, 421, 457, 457, 472, 472, 480, 480, 506, 506, 518, 518, 530, 530, 552, 552, 570, 570, 583, 583, 621, 621, 640, 640], "q = (1/2, 1/2, 1/2)": [66, 69, 81, 85, 105, 110, 113, 116, 139, 146, 154, 157, 171, 172, 213, 223, 225, 235, 256, 258, 271, 273, 287, 292, 302, 313, 347, 349, 362, 373, 424, 430, 459, 460, 467, 469, 480, 490, 491, 498, 514, 520, 521, 535, 552, 559, 566, 575, 590, 608, 611, 621, 633, 645]}, "dispersion_cm-1": {"(ζ, 0, 0)": {"ζ = 0": [0, 0, 0, 76, 78, 87, 96, 131, 153, 164, 172, 175, 176, 177, 196, 206, 247, 268, 273, 275, 278, 282, 283, 301, 315, 316, 322, 346, 347, 372, 403, 439, 443, 457, 460, 465, 474, 495, 501, 508, 515, 518, 534, 544, 550, 553, 571, 575, 577, 596, 609, 629, 637, 637], "ζ = 1/2*": [65, 72, 85, 89, 100, 101, 114, 117, 138, 143, 160, 162, 173, 173, 220, 223, 237, 240, 251, 254, 265, 266, 270, 282, 318, 330, 332, 349, 364, 374, 432, 447, 455, 455, 464, 466, 478, 484, 494, 506, 514, 515, 522, 529, 550, 554, 570, 577, 592, 599, 614, 627, 636, 641], "ζ = 1": [40, 65, 82, 86, 96, 112, 112, 129, 129, 132, 150, 158, 176, 179, 210, 212, 244, 248, 262, 268, 270, 278, 288, 297, 306, 325, 329, 344, 358, 381, 433, 439, 445, 453, 462, 463, 472, 479, 492, 494, 515, 522, 543, 552, 552, 558, 560, 571, 580, 597, 615, 623, 627, 648]}, "(0, ζ, 0)": {"ζ = 0": [0, 0, 0, 76, 78, 87, 95, 131, 152, 170, 172, 174, 177, 187, 196, 205, 247, 268, 274, 275, 278, 280, 286, 301, 308, 316, 322, 347, 347, 372, 403, 439, 443, 452, 459, 470, 474, 495, 505, 509, 515, 518, 533, 545, 550, 553, 565, 575, 577, 591, 596, 629, 637, 638], "ζ = 1/2*": [38, 53, 60, 77, 87, 94, 98, 124, 149, 158, 164, 169, 171, 176, 201, 212, 241, 261, 266, 268, 278, 282, 293, 298, 312, 320, 325, 328, 365, 374, 417, 441, 441, 454, 459, 462, 483, 489, 499, 500, 518, 523, 527, 546, 553, 554, 561, 567, 588, 593, 608, 623, 629, 648], "ζ = 1": [40, 65, 82, 86, 96, 112, 112, 129, 129, 132, 150, 158, 176, 179, 210, 212, 244, 248, 262, 268, 270, 278, 288, 297, 306, 325, 329, 344, 358, 381, 433, 439, 445, 453, 462, 463, 472, 479, 492, 494, 515, 522, 543, 552, 552, 558, 560, 571, 580, 597, 615, 623, 627, 648]}, "(0, 0, ζ)": {"ζ = 0": [0, 0, 0, 76, 78, 87, 102, 131, 161, 164, 170, 172, 175, 177, 196, 209, 251, 270, 273, 275, 278, 282, 291, 301, 308, 316, 322, 346, 347, 372, 403, 439, 443, 452, 460, 461, 474, 495, 501, 506, 515, 518, 534, 537, 550, 553, 571, 571, 575, 596, 604, 629, 637, 637], "ζ = 1/4*": [26, 28, 38, 73, 74, 83, 102, 120, 165, 166, 169, 172, 174, 179, 204, 214, 248, 255, 261, 280, 288, 289, 293, 293, 306, 318, 326, 345, 351, 369, 409, 437, 443, 446, 453, 455, 479, 493, 507, 508, 518, 520, 532, 535, 550, 554, 570, 572, 580, 593, 613, 632, 638, 638], "ζ = 1/2": [46, 46, 55, 55, 77, 77, 105, 105, 166, 166, 170, 170, 177, 177, 220, 220, 237, 237, 276, 276, 285, 285, 296, 296, 311, 311, 338, 338, 361, 361, 424, 424, 443, 443, 447, 447, 487, 487, 510, 510, 524, 524, 530, 530, 552, 552, 572, 572, 587, 587, 630, 630, 637, 637]}}, "density_of_states": {"bin_width_cm-1": 40, "percent_of_modes": [0, 6, 8, 6, 6, 5, 9, 6, 6, 3, 3, 9, 9, 8, 7, 7, 2]}, "mean_frequency_cm-1": 351, "mean_frequency_by_element_cm-1": {"Mn": 244, "Pt": 183, "Pa": 135, "O": 433}, "debye_temperature_of_the_mean_frequency_K": 674, "widest_gap_cm-1": 20, "branch_groups": [{"branches": 14, "range_cm-1": [0, 187], "kinetic_energy_percent": {"Pa": 38, "Pt": 33, "Mn": 16, "O": 13}}, {"branches": 16, "range_cm-1": [196, 383], "kinetic_energy_percent": {"O": 72, "Mn": 21}}, {"branches": 24, "range_cm-1": [403, 650], "kinetic_energy_percent": {"O": 94}}], "zero_point_energy_meV_per_atom": 65.3, "vibrational_free_energy_meV_per_atom": {"50 K": 65, "100 K": 63, "200 K": 54, "298 K": 37, "600 K": -50, "1000 K": -221}, "vibrational_entropy_J_per_K_mol_atoms": {"50 K": 1.6, "100 K": 5.1, "200 K": 12.8, "298 K": 19.7, "600 K": 34.8, "1000 K": 47.0}, "isochoric_heat_capacity_J_per_K_mol_atoms": {"50 K": 3.1, "100 K": 7.6, "200 K": 15.1, "298 K": 19.2, "600 K": 23.2, "1000 K": 24.3}, "isochoric_specific_heat_at_298_K_J_per_g_K": 0.299, "mean_on_site_force_constant_N_per_m": {"Mn": 224, "Pt": 591, "Pa": 419, "O": 196}, "rms_displacement_along_one_axis_at_298_K_Å": {"Mn": 0.07, "Pt": 0.057, "Pa": 0.069, "O": 0.081}, "rms_displacement_along_one_axis_at_0_K_Å": {"Mn": 0.039, "Pt": 0.026, "Pa": 0.028, "O": 0.055}, "rms_displacement_by_axis_at_298_K_Å": {"Mn": {"a": 0.064, "b": 0.076, "c": 0.069}, "Pt": {"a": 0.053, "b": 0.057, "c": 0.062}, "Pa": {"a": 0.059, "b": 0.058, "c": 0.086}, "O": {"a": 0.078, "b": 0.081, "c": 0.084}}}, "structure": {"cell": {"a": 5.126, "b": 9.395, "c": 8.942, "beta": 90.94}, "sites": [["Mn", "4a", 0, 0, 0], ["Pt", "4e", 0, 0.3491, 0.25], ["Pa", "4e", 0, 0.6764, 0.25], ["O", "8f", 0.1525, 0.1876, 0.3728], ["O", "8f", 0.1758, 0.1462, 0.8789], ["O", "8f", 0.1839, 0.499, 0.3775]], "relaxed_in": "r²SCAN", "starting_structure": "a calculated one from the Alexandria database"}, "ground_state": {"method": "r²SCAN", "program": "dft", "energy_above_hull_meV_per_atom": 189, "magnetic_order": "antiferromagnetic"}, "notes_on_the_results": {"notes": ["The zone's boundary is listed only where a wave doubles the cell. The softest mode there has 79% of its kinetic energy on Pa and 14% on Mn, and moves the atoms mostly along c. Pa moves furthest.", "The forces are those of its calculated antiferromagnetic order at 0 K.", "The remaining notes are on the crystal's structure and ground state.", "The crystal's relaxation began in space group P-31c with 18 atoms in the primitive cell, and didn't keep that symmetry.", "Against the structure on which the magnetic orders were first compared, the lowest one's relaxation strains the crystal by up to 3.2% and shifts atoms by up to 0.19 Å.", "The ground state's band edges weren't searched for again with spin–orbit coupling, so its gap with that may be too wide.", "Without a U, the gap in r²SCAN of a compound with moments on an open d shell can be several times too narrow."]}, "run_times": {"this_property": ["r²SCAN single point, 134 runs (spin-polarised): from 85 s (36 atoms, 128 k-points) to 47 min (72 atoms, 64 k-points) on 16 vCPUs, summing to 30 h.", "PBEsol+U single point, 2 runs (36 atoms, 24 k-points, spin-polarised): 54 to 61 s each on 4 vCPUs (Intel Xeon).", "PBEsol+U single point, 2 runs (36 atoms, spin-polarised): 27 s (96 k-points) and 39 s (90 k-points) on 16 vCPUs.", "PBEsol+U search for the lowest filling of the orbitals (36 atoms, 12 k-points, spin-polarised, light settings): 47 s on 4 vCPUs (Intel Xeon).", "PBEsol+U relaxation (36 atoms, 54 k-points, spin-polarised, 7 steps): 2.5 min on 16 vCPUs (Intel Xeon).", "PBEsol+U single point with band energies, 3 runs (36 atoms, 90 k-points, spin-polarised): from 26 s (bands at 21 k-points) to 49 s (bands at 121 k-points) on 16 vCPUs, summing to 2.0 min.", "PBEsol+U DFPT permittivity and Born charges with their ground state (36 atoms, 90 k-points, 360-point k-mesh for the field's response in a reduced basis, spin-polarised): 17 min on 32 vCPUs (Intel Xeon).", "phonopy, phonon spectrum and thermal properties from given force constants (18 atoms): 10 s on 4 vCPUs (AMD EPYC).", "phonopy, phonon density of states from given force constants (18 atoms): 6 s on 4 vCPUs (AMD EPYC).", "phonopy, phonon dispersion from given force constants (18 atoms): 2 s on 4 vCPUs (AMD EPYC).", "Together these used 485 vCPU-hours."]}}